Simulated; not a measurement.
{"formula": "CaScSi3O8(OH)", "space_group": "P-1", "property": "electric field gradients and quadrupole couplings", "method": {"name": "r²SCAN", "program": "dft", "known_error": "In our tests on 74 crystals, 83 quadrupole couplings of various elements lay typically 10% from the measured ones, and within 25% four times in five, though small ones can be far off."}, "notes": ["The gradients are for atoms at rest. Vzz is the tensor's principal value of largest size. A coupling is the size of eQVzz/h, for the isotope's tabulated quadrupole moment Q (Stone, IAEA, INDC(NDS)-0833, 2021). A site's number counts its element's sites in the structure's order.", "Our tests had no ²H. Where water or a CH₃, NH₃ or NH₄ group turns, a measured coupling is an average, and can be far smaller.", "The remaining notes are on the crystal's structure and ground state.", "The gap in r²SCAN is typically 20 to 30% too narrow, by our tests."], "caution": "Some of these results are doubtful; see the notes after them.", "structure": {"cell": {"a": 6.775, "b": 7.081, "c": 7.476, "alpha": 104.43, "beta": 93.29, "gamma": 92.39}, "sites": [["Ca", "2i", 0.1598, 0.0867, 0.3315], ["Sc", "2i", 0.146, 0.5953, 0.359], ["H", "2i", 0.4707, 0.8372, 0.3057], ["Si", "2i", 0.1318, 0.2601, 0.9566], ["Si", "2i", 0.3232, 0.9119, 0.7442], ["Si", "2i", 0.358, 0.4781, 0.7227], ["O", "2i", 0.0629, 0.7604, 0.1828], ["O", "2i", 0.1008, 0.3274, 0.1742], ["O", "2i", 0.1654, 0.8745, 0.5656], ["O", "2i", 0.1712, 0.4214, 0.5641], ["O", "2i", 0.2171, 0.0391, 0.9227], ["O", "2i", 0.2969, 0.4048, 0.9023], ["O", "2i", 0.3991, 0.7138, 0.7861], ["O", "2i", 0.4461, 0.628, 0.3513], ["O", "2i", 0.4733, 0.9734, 0.2886]], "relaxed_in": "r²SCAN", "starting_structure": "a calculated one from the Materials Project"}, "values": {"sites": {"Ca": {"Vzz_1e21_V_per_m2": 3.81, "asymmetry": 0.97, "isotope": "43Ca", "quadrupole_coupling_size_MHz": 3.75, "highest_NQR_line_MHz": 0.723}, "Sc": {"Vzz_1e21_V_per_m2": 1.78, "asymmetry": 0.92, "Vzz_axis": "at 46° to its shortest bond (to O)", "isotope": "45Sc", "quadrupole_coupling_size_MHz": 9.49, "highest_NQR_line_MHz": 1.85}, "H": {"Vzz_1e21_V_per_m2": 2.59, "asymmetry": 0.15, "isotope": "2H", "quadrupole_coupling_size_MHz": 0.179, "highest_NQR_line_MHz": 0.141}, "Si1": {"Vzz_1e21_V_per_m2": -2.77, "asymmetry": 0.67}, "Si2": {"Vzz_1e21_V_per_m2": -0.94, "asymmetry": 0.9}, "Si3": {"Vzz_1e21_V_per_m2": -1.76, "asymmetry": 0.33}, "O1": {"Vzz_1e21_V_per_m2": 4.54, "asymmetry": 0.33, "isotope": "17O", "quadrupole_coupling_size_MHz": 2.81, "highest_NQR_line_MHz": 0.826}, "O2": {"Vzz_1e21_V_per_m2": 4.56, "asymmetry": 0.3, "isotope": "17O", "quadrupole_coupling_size_MHz": 2.82, "highest_NQR_line_MHz": 0.832}, "O3": {"Vzz_1e21_V_per_m2": 4.23, "asymmetry": 0.56, "isotope": "17O", "quadrupole_coupling_size_MHz": 2.62, "highest_NQR_line_MHz": 0.744}, "O4": {"Vzz_1e21_V_per_m2": 4.52, "asymmetry": 0.19, "isotope": "17O", "quadrupole_coupling_size_MHz": 2.8, "highest_NQR_line_MHz": 0.833}, "O5": {"Vzz_1e21_V_per_m2": 7.52, "asymmetry": 0.49, "isotope": "17O", "quadrupole_coupling_size_MHz": 4.65, "highest_NQR_line_MHz": 1.34}, "O6": {"Vzz_1e21_V_per_m2": 8.39, "asymmetry": 0.21, "isotope": "17O", "quadrupole_coupling_size_MHz": 5.19, "highest_NQR_line_MHz": 1.54}, "O7": {"Vzz_1e21_V_per_m2": 8.65, "asymmetry": 0.22, "isotope": "17O", "quadrupole_coupling_size_MHz": 5.35, "highest_NQR_line_MHz": 1.59}, "O8": {"Vzz_1e21_V_per_m2": 4.77, "asymmetry": 0.61, "isotope": "17O", "quadrupole_coupling_size_MHz": 2.95, "highest_NQR_line_MHz": 0.834}, "O9": {"Vzz_1e21_V_per_m2": 10.0, "asymmetry": 0.78, "isotope": "17O", "quadrupole_coupling_size_MHz": 6.21, "highest_NQR_line_MHz": 1.7}}}, "ground_state": {"method": "r²SCAN", "program": "dft", "energy_above_hull_meV_per_atom": 0, "magnetic_order": "none"}, "notes_on_the_results": {"notes": ["Where the asymmetry is near 1, Vzz's sign and axis say little."]}, "run_times": {"this_property": ["r²SCAN single point with electric field gradients (30 atoms, 120 k-points): 13 s on 16 vCPUs (AMD EPYC)."]}}